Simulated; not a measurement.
{"formula": "Cs2NaYBr6", "space_group": "Fm-3m", "property": "band gap", "method": {"name": "HSE06, without phonons or spin–orbit coupling, but for the values that name the coupling", "program": "dft", "known_error": "In our tests on ten ionic halides to which it gave 4 to 6 eV, HSE06 was 1.1 to 2.6 eV narrower than the measured band gap."}, "notes": ["The change that spin–orbit coupling makes to the gap is from HSE06 made self-consistent with it."], "values": {"band_gap_eV": 5.45, "gap_type": "direct", "valence_top_at": "Γ", "conduction_bottom_at": "Γ", "least_direct_gap_eV": 5.45, "band_gap_with_spin_orbit_eV": 5.33, "least_direct_gap_with_spin_orbit_eV": 5.33}, "structure": {"cell": {"a": 11.211}, "sites": [["Cs", "8c", 0.25, 0.25, 0.25], ["Na", "4a", 0, 0, 0], ["Y", "4b", 0.5, 0.5, 0.5], ["Br", "24e", 0.2532, 0, 0]], "relaxed_in": "r²SCAN+rVV10", "starting_structure": "a measured one from the Crystallography Open Database"}, "ground_state": {"method": "r²SCAN+rVV10", "program": "dft", "energy_above_hull_meV_per_atom": 0, "band_gap_eV": 4.69, "magnetic_order": "none"}, "run_times": {"this_property": ["HSE06 single point with band energies (10 atoms, 16 k-points, bands at 2 k-points): 11 s on 16 vCPUs (AMD EPYC).", "r²SCAN+SOC single point with band energies (10 atoms, 16 k-points, with a search for the band edges over many further k-points): 7 s on 16 vCPUs (AMD EPYC).", "HSE06+SOC single point (10 atoms, 16 k-points): 31 s on 16 vCPUs (AMD EPYC).", "r²SCAN single point, 2 runs (10 atoms): 7 s (3×3×3 k-mesh) and 9 s (5×5×5 k-mesh) on 4 vCPUs (AMD EPYC).", "r²SCAN single point with band energies, 2 runs (10 atoms, 3×3×3 k-mesh): 7 s (bands at 2 k-points) and 9 s (bands at 20 k-points) on 4 vCPUs (AMD EPYC).", "Together these used 15 vCPU-minutes."]}}